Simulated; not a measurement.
{"layers_of": "H", "formula": "H", "series": "Only the coverage changes.", "face": "TiSi(210)", "about": "Part of a network of reactions for the thermal atomic layer deposition of TiSi on itself. The slab was cut from the crystal at rev-vdW-DF2's lattice (a = 6.520, b = 3.632, c = 4.994 Å), and is 8.2 Å thick, with its lowest 56% of atoms held and Si outermost. In rev-vdW-DF2 it had the lowest surface energy of 38 endings of 9 low-index faces that aren't polar, each in its smallest cell, at chemical potentials midway between those of the film's equilibria with its two neighbouring solids. In rev-vdW-DF2's tests of this slab with Cl, CO and an adatom, a finer k-mesh than the energies' moved an energy of adsorption by up to 0.005 eV (0.3%), a wider cell (where the site was the same) by 0.006 eV (0.4%), and more held layers by 0.03 eV (1.6%), where the percentages are of those energies' mean size.", "method": "Plane-wave PAW DFT in our DFT code. rev-vdW-DF2 made the structures and vibrations, from starts that learned potentials proposed, and r²SCAN+rVV10, optB88-vdW and RPBE are single points on those structures. optB88-vdW is close kin to rev-vdW-DF2, so their agreement shows little. RPBE has no dispersion, so it binds large fragments too weakly, to the slab and to each other. A star marks what is adsorbed. Energies are electronic, with no zero-point energy unless they say so. PET-MAD ran with D3 dispersion. The slab is Ti32Si32, with its lowest 36 atoms held, in a cell of 0.97 nm² by 22.5 Å, with a dipole correction. Its k-mesh is 2×2 shifted for structures and 3×3 shifted for energies, which are extrapolated from a Gaussian smearing of 0.2 eV. Each energy had a search for lower electronic states. rev-vdW-DF2's also tested for a magnet, and the other methods have spin only where it found one. Each layer is the lowest that was found with every copy whole and touching the slab, and with no atom of the slab over about 1.8 Å from its site. It has to repeat with the cell, so an order that doesn't fit is missed. Copies may not come within bonding distance, of about 1.25 single bonds, except by metal, Si or B atoms, or as bare P. Nothing here tests a layer against breaking up, or against a compound of the film.", "known_errors": ["Against 9 binding energies of H, O and small molecules on Ru, Rh and Ir, derived from measurements, the mean absolute error was 0.33 eV (29% of the mean size) in rev-vdW-DF2, 0.49 (43%) in r²SCAN+rVV10, 0.33 (29%) in optB88-vdW and 0.29 (25%) in RPBE. In rev-vdW-DF2, all of them were too strong. RPBE's error is mostly that of NH₃ and two alkanes, which it binds too weakly or not at all. In rev-vdW-DF2, 7 differences between them of over 0.2 eV (0.61 on average) were 25% off, and 100% had the right sign. So rev-vdW-DF2 missed our pass mark (0.2 eV and 25%, with differences under 50% off and 85% right in sign). Trends between faces are barely tested. No measured case had a halogen, a precursor or a large ligand, or was on Mo or a compound.", "Against the 7 densest layers seen in vacuum on Ru and Rh, the mean absolute error was 0.10 of a layer (17% of the mean size) in rev-vdW-DF2, 0.14 (23%) in r²SCAN+rVV10, 0.10 (17%) in optB88-vdW and 0.08 (14%) in RPBE. Ours end where one more molecule binds by under 30 kT, partly at assumed temperatures, and Cl's and Br's were 56% and 31% too dense in rev-vdW-DF2, though slow sticking may limit the measured ones. Against 2 measured falls of binding with coverage on Ru, the mean absolute error was 0.18 eV (41% of the mean size) in rev-vdW-DF2, 0.15 (34%) in r²SCAN+rVV10, 0.18 (40%) in optB88-vdW and 0.07 (16%) in RPBE. So rev-vdW-DF2 met our pass mark (20% in the layers, and 0.2 eV and 50% in the falls). No measured case was of a large ligand, or on Mo or a compound.", "For 42 random fragments and faces, a search twice as long from another seed differed by 0.010 eV a copy on average over 216 counts (4% of their mean change with coverage), and 0.24 at worst, where no atom of the slab had moved by over 0.8 Å. Where one had, it was 0.037 eV a copy on average over 69 counts (11% of their mean change with coverage), and 0.23 at worst.", "In 54 random cases with no spin in the narrower cells, VASP's r²SCAN+rVV10 gave the changes in a copy's mean energy with coverage within 0.011 eV of this program's on average (2.4% of their mean size), and 0.05 eV at worst."], "search": "At each count the learned potential PET-MAD began 64 to 112 relaxations, of ordered and random arrangements and of changes to the lowest. Another learned potential also ranked the lowest, with short anneals. DFT relaxed up to 5 of each count, and a lower one may exist.", "reaction": "½ H2(g) → H*", "how_to_read": "A further copy's energy is the mean for those added since the row before. Structures have z from the clean slab's highest atom. Only the last listed copy vibrates, with everything else still, and it needn't be a typical one.", "clean_face_in_rev-vdW-DF2": {"sides_Å": [[10.96, 0.0], [-4.55, 8.89]], "repeats_of_its_smallest_cell": 2, "work_function_eV": 4.59, "highest_atoms_Å": "Si 6.18 3.92 -0.66; Si 3.90 8.36 -0.66; Si 1.31 2.72 -0.66; Si -0.97 7.17 -0.66; Ti 3.59 3.91 -0.83; Ti 1.31 8.36 -0.83; Ti -0.22 0.63 -0.83; Ti -2.49 5.07 -0.83; Ti 5.59 6.35 -0.42; Ti 7.86 1.90 -0.42; Ti 0.66 5.27 -0.41; Ti 2.94 0.82 -0.42; Si 2.96 6.28 0.00; Si 5.24 1.83 0.00; Si -0.94 3.18 0.00; Si -3.21 7.63 0.00"}, "layers": [{"copies": 1, "per_nm²": 1.0, "each_further_copy_eV": {"rev-vdW-DF2": -0.24, "r²SCAN+rVV10": -0.28, "optB88-vdW": -0.21, "RPBE": -0.08, "range": "0.20 eV, 99% of their mean size (0.07 eV without RPBE)", "signs": "agree"}, "in_rev-vdW-DF2": {"copies_by_their_bonds": {"H to 1 Si and 2 Ti": 1}, "bonds_to_the_slab_Å": {"H–Si": "1.77", "H–Ti": "1.94 to 1.97"}, "mean_bader_charge_e": -0.61, "work_function_eV": 4.51, "largest_move_of_a_slab_atom_Å": 0.14, "the_last_copy's_wavenumbers_cm-1": "667 922 1193", "structure_Å": "H -1.33 1.66 0.45"}}, {"copies": 4, "per_nm²": 4.1, "each_further_copy_eV": {"rev-vdW-DF2": -0.22, "r²SCAN+rVV10": -0.24, "optB88-vdW": -0.19, "RPBE": -0.05, "range": "0.19 eV, 109% of their mean size (0.05 eV without RPBE)", "signs": "agree"}, "mean_of_all_copies_eV": {"rev-vdW-DF2": -0.23, "r²SCAN+rVV10": -0.25, "optB88-vdW": -0.2, "RPBE": -0.06}, "in_rev-vdW-DF2": {"copies_by_their_bonds": {"H to 1 Si and 2 Ti": 4}, "bonds_to_the_slab_Å": {"H–Si": "1.80 to 1.81", "H–Ti": "1.92 to 1.96"}, "to_the_nearest_other_copy_Å": "4.99", "mean_bader_charge_e": -0.59, "work_function_eV": 4.35, "largest_move_of_a_slab_atom_Å": 0.19, "the_last_copy's_wavenumbers_cm-1": "632 912 1207", "structure_Å": "H 7.38 6.11 0.48; H 9.66 1.67 0.48; H 3.79 2.41 0.48; H 1.53 6.85 0.48"}}, {"copies": 6, "per_nm²": 6.2, "each_further_copy_eV": {"rev-vdW-DF2": -0.02, "r²SCAN+rVV10": -0.04, "optB88-vdW": -0.01, "RPBE": 0.1, "range": "0.14 eV, of values near zero (0.03 eV without RPBE)", "signs": "differ, but only by RPBE's"}, "mean_of_all_copies_eV": {"rev-vdW-DF2": -0.16, "r²SCAN+rVV10": -0.18, "optB88-vdW": -0.13, "RPBE": 0.0}, "in_rev-vdW-DF2": {"copies_by_their_bonds": {"H to 1 Si and 2 Ti": 3, "H to 1 Si and 1 Ti": 2, "H to 2 Ti": 1}, "bonds_to_the_slab_Å": {"H–Si": "1.61 to 1.83", "H–Ti": "1.88 to 1.99"}, "to_the_nearest_other_copy_Å": "2.44 to 2.57", "mean_bader_charge_e": -0.58, "work_function_eV": 4.5, "largest_move_of_a_slab_atom_Å": 0.27, "the_last_copy_is_bonded": "H to 1 Si and 1 Ti", "the_last_copy's_wavenumbers_cm-1": "544 959 1448", "structure_Å": "H 6.18 8.03 0.52; H 8.47 3.59 0.55; H 3.73 2.37 0.48; H 2.27 4.48 0.53; H -2.48 8.60 1.06; H -0.11 4.08 1.05"}}, {"copies": 8, "per_nm²": 8.2, "each_further_copy_eV": {"rev-vdW-DF2": -0.13, "r²SCAN+rVV10": -0.15, "optB88-vdW": -0.1, "RPBE": 0.02, "range": "0.17 eV, of values near zero (0.05 eV without RPBE)", "signs": "too near zero to tell"}, "mean_of_all_copies_eV": {"rev-vdW-DF2": -0.15, "r²SCAN+rVV10": -0.17, "optB88-vdW": -0.12, "RPBE": 0.0}, "in_rev-vdW-DF2": {"copies_by_their_bonds": {"H to 1 Si and 2 Ti": 4, "H to 1 Si and 1 Ti": 3, "H to 2 Ti": 1}, "bonds_to_the_slab_Å": {"H–Si": "1.61 to 1.87", "H–Ti": "1.88 to 2.02"}, "to_the_nearest_other_copy_Å": "2.19 to 2.54", "mean_bader_charge_e": -0.57, "work_function_eV": 4.56, "largest_move_of_a_slab_atom_Å": 0.26, "the_last_copy_is_bonded": "H to 1 Si and 1 Ti", "the_last_copy's_wavenumbers_cm-1": "703 820 1453", "structure_Å": "H 8.45 3.60 0.55; H 6.13 8.01 0.55; H -2.47 8.50 1.04; H -0.11 4.05 1.09; H 4.89 4.70 0.26; H 4.50 -0.01 0.54; H 2.36 4.75 0.59; H 4.08 6.55 1.10"}}, {"copies": 10, "per_nm²": 10.3, "each_further_copy_eV": {"rev-vdW-DF2": -0.13, "r²SCAN+rVV10": -0.16, "optB88-vdW": -0.11, "RPBE": 0.03, "range": "0.19 eV, 177% of their mean size (0.05 eV without RPBE)", "signs": "too near zero to tell"}, "mean_of_all_copies_eV": {"rev-vdW-DF2": -0.15, "r²SCAN+rVV10": -0.17, "optB88-vdW": -0.12, "RPBE": 0.01}, "in_rev-vdW-DF2": {"copies_by_their_bonds": {"H to 1 Si and 2 Ti": 6, "H to 1 Si and 1 Ti": 4}, "bonds_to_the_slab_Å": {"H–Si": "1.60 to 1.86", "H–Ti": "1.90 to 2.12"}, "to_the_nearest_other_copy_Å": "2.25 to 2.53", "mean_bader_charge_e": -0.58, "work_function_eV": 4.52, "largest_move_of_a_slab_atom_Å": 0.27, "the_last_copy_is_bonded": "H to 1 Si and 2 Ti", "the_last_copy's_wavenumbers_cm-1": "679 905 1144", "structure_Å": "H 6.11 8.05 0.58; H -0.07 3.87 1.13; H 2.35 4.71 0.57; H 8.45 3.59 0.61; H -1.09 5.67 0.26; H 9.66 1.64 0.63; H 6.48 1.94 1.08; H 4.14 6.39 1.07; H -2.41 8.47 1.09; H 4.67 0.27 0.59"}}, {"copies": 12, "per_nm²": 12.3, "each_further_copy_eV": {"rev-vdW-DF2": -0.12, "r²SCAN+rVV10": -0.15, "optB88-vdW": -0.1, "RPBE": 0.05, "range": "0.20 eV, 190% of their mean size (0.05 eV without RPBE)", "signs": "differ, but only by RPBE's"}, "mean_of_all_copies_eV": {"rev-vdW-DF2": -0.14, "r²SCAN+rVV10": -0.17, "optB88-vdW": -0.12, "RPBE": 0.01}, "in_rev-vdW-DF2": {"copies_by_their_bonds": {"H to 1 Si and 2 Ti": 8, "H to 1 Si and 1 Ti": 4}, "bonds_to_the_slab_Å": {"H–Si": "1.61 to 1.88", "H–Ti": "1.92 to 2.12"}, "to_the_nearest_other_copy_Å": "2.25 to 2.53", "mean_bader_charge_e": -0.59, "work_function_eV": 4.39, "largest_move_of_a_slab_atom_Å": 0.27, "the_last_copy_is_bonded": "H to 1 Si and 2 Ti", "the_last_copy's_wavenumbers_cm-1": "679 1006 1062", "structure_Å": "H 6.17 8.11 0.60; H 3.80 2.40 0.64; H -0.10 4.05 1.10; H 2.41 4.70 0.59; H 9.68 1.74 0.65; H 1.60 6.82 0.64; H 7.21 0.22 0.25; H 6.35 2.10 1.14; H 8.43 3.64 0.57; H 4.11 6.49 1.13; H -2.39 8.59 1.08; H 4.69 0.28 0.61"}}, {"copies": 14, "per_nm²": 14.4, "each_further_copy_eV": {"rev-vdW-DF2": 0.0, "r²SCAN+rVV10": -0.02, "optB88-vdW": 0.04, "RPBE": 0.17, "range": "0.19 eV, of values near zero (0.06 eV without RPBE)", "signs": "too near zero to tell"}, "mean_of_all_copies_eV": {"rev-vdW-DF2": -0.12, "r²SCAN+rVV10": -0.15, "optB88-vdW": -0.09, "RPBE": 0.04}, "in_rev-vdW-DF2": {"copies_by_their_bonds": {"H to 1 Si and 2 Ti": 9, "H to 1 Si and 1 Ti": 4, "H to 2 Ti": 1}, "bonds_to_the_slab_Å": {"H–Si": "1.61 to 1.86", "H–Ti": "1.91 to 2.13"}, "to_the_nearest_other_copy_Å": "2.21 to 2.52", "mean_bader_charge_e": -0.57, "work_function_eV": 4.36, "largest_move_of_a_slab_atom_Å": 0.3, "the_last_copy_is_bonded": "H to 1 Si and 1 Ti", "the_last_copy's_wavenumbers_cm-1": "589 845 1466", "structure_Å": "H 6.42 1.97 1.11; H 4.65 0.25 0.57; H 9.69 1.77 0.65; H 4.15 6.54 1.12; H 0.55 6.91 0.46; H 8.45 3.65 0.60; H 6.17 8.06 0.59; H 3.88 2.37 0.65; H 2.45 4.80 0.63; H 4.94 4.66 0.26; H 1.20 1.27 0.29; H 7.39 6.11 0.64; H -2.33 8.36 1.12; H -0.11 4.07 1.12"}}, {"copies": 16, "per_nm²": 16.4, "each_further_copy_eV": {"rev-vdW-DF2": 0.03, "r²SCAN+rVV10": 0.01, "optB88-vdW": 0.05, "RPBE": 0.17, "range": "0.16 eV, of values near zero (0.04 eV without RPBE)", "signs": "too near zero to tell"}, "mean_of_all_copies_eV": {"rev-vdW-DF2": -0.1, "r²SCAN+rVV10": -0.13, "optB88-vdW": -0.08, "RPBE": 0.05}, "in_rev-vdW-DF2": {"copies_by_their_bonds": {"H to 1 Si and 2 Ti": 9, "H to 1 Si and 1 Ti": 3, "H to 2 Ti": 3, "H to 1 Si": 1}, "bonds_to_the_slab_Å": {"H–Si": "1.50 to 1.87", "H–Ti": "1.90 to 2.12"}, "to_the_nearest_other_copy_Å": "2.24 to 2.51", "mean_bader_charge_e": -0.55, "work_function_eV": 4.41, "largest_move_of_a_slab_atom_Å": 0.32, "the_last_copy_is_bonded": "H to 1 Si and 2 Ti", "the_last_copy's_wavenumbers_cm-1": "734 868 1108", "structure_Å": "H 6.31 2.09 1.12; H 4.64 0.31 0.59; H 9.41 1.28 0.49; H 4.12 6.56 1.14; H 0.70 6.96 0.54; H 8.37 3.56 0.61; H 6.17 8.05 0.60; H 3.80 2.42 0.64; H 2.42 4.79 0.61; H 4.95 4.68 0.26; H 1.16 1.29 0.28; H 7.40 6.11 0.65; H -2.34 8.39 1.12; H -0.41 3.12 1.55; H -0.98 5.11 0.45; H 7.22 0.21 0.28"}}, {"copies": 20, "per_nm²": 20.5, "each_further_copy_eV": {"rev-vdW-DF2": 0.01, "r²SCAN+rVV10": 0.0, "optB88-vdW": 0.03, "RPBE": 0.15, "range": "0.15 eV, of values near zero (0.03 eV without RPBE)", "signs": "too near zero to tell"}, "mean_of_all_copies_eV": {"rev-vdW-DF2": -0.08, "r²SCAN+rVV10": -0.1, "optB88-vdW": -0.06, "RPBE": 0.07}, "in_rev-vdW-DF2": {"copies_by_their_bonds": {"H to 1 Si and 2 Ti": 8, "H to 1 Si": 4, "H to 2 Ti": 4, "H to 4 Ti": 4}, "bonds_to_the_slab_Å": {"H–Si": "1.50 to 1.84", "H–Ti": "1.89 to 2.02"}, "to_the_nearest_other_copy_Å": "2.25 to 2.32", "copies_under_a_slab_atom": 4, "mean_bader_charge_e": -0.56, "work_function_eV": 4.46, "largest_move_of_a_slab_atom_Å": 0.31, "the_last_copy_is_bonded": "H to 1 Si and 2 Ti", "the_last_copy's_wavenumbers_cm-1": "783 947 1093", "structure_Å": "H 8.33 3.51 0.59; H 6.06 7.96 0.59; H 4.52 0.25 0.60; H 2.25 4.70 0.60; H 3.20 6.62 1.75; H 5.47 2.17 1.75; H 7.27 5.83 0.51; H 9.54 1.38 0.51; H -2.79 7.61 1.75; H -0.51 3.16 1.75; H 1.23 6.92 0.51; H 3.50 2.48 0.51; H 3.55 2.18 -1.75; H 1.28 6.62 -1.75; H 6.72 0.72 0.45; H 4.44 5.17 0.45; H 9.33 1.60 -1.75; H 7.05 6.05 -1.75; H -0.96 5.02 0.44; H 1.31 0.57 0.44"}}, {"copies": 23, "per_nm²": 23.6, "each_further_copy_eV": {"rev-vdW-DF2": 0.01, "r²SCAN+rVV10": 0.03, "optB88-vdW": -0.02, "RPBE": 0.18, "range": "0.20 eV, of values near zero (0.05 eV without RPBE)", "signs": "too near zero to tell"}, "mean_of_all_copies_eV": {"rev-vdW-DF2": -0.07, "r²SCAN+rVV10": -0.09, "optB88-vdW": -0.05, "RPBE": 0.09}, "in_rev-vdW-DF2": {"copies_by_their_bonds": {"H to 4 Ti": 7, "H to 1 Si and 2 Ti": 6, "H to 1 Si": 4, "H to 1 Si and 1 Ti": 3, "H to 2 Ti": 2, "H to 3 Ti": 1}, "bonds_to_the_slab_Å": {"H–Si": "1.49 to 1.91", "H–Ti": "1.80 to 2.15"}, "to_the_nearest_other_copy_Å": "2.05 to 2.38", "copies_under_a_slab_atom": 8, "mean_bader_charge_e": -0.56, "work_function_eV": 4.6, "largest_move_of_a_slab_atom_Å": 0.59, "the_last_copy_is_bonded": "H to 4 Ti", "the_last_copy's_wavenumbers_cm-1": "809 1059 1239", "structure_Å": "H -0.66 3.11 2.00; H -0.99 4.98 0.54; H 6.53 0.77 0.53; H 7.27 5.65 0.53; H 5.35 2.22 1.98; H 6.69 1.05 -1.63; H -0.70 4.83 -1.65; H 7.05 6.03 -1.68; H 1.23 0.38 0.55; H 3.85 0.69 1.15; H 4.27 5.20 0.55; H 3.33 2.59 0.53; H 6.02 7.16 1.15; H 1.56 0.37 -1.62; H 4.44 5.50 -1.64; H 3.53 2.18 -1.68; H -2.82 7.45 1.99; H 3.06 6.68 1.97; H 1.58 5.15 1.14; H 1.05 7.04 0.53; H 1.27 6.64 -1.70; H 9.56 1.38 0.54; H 9.38 1.61 -1.70"}}], "denser_layers": "The search stopped at our limit of 24 copies a nm². The last rows may lie past any real saturation.", "whether_the_methods_agree_on_further_copies": {"margin_eV": 0.05, "on_each_member's_sign": {"agree": 1, "disagree": 1, "too_close_to_tell": 8}, "on_each_pair's_order": {"agree": 31, "disagree": 1, "too_close_to_tell": 13}}, "run_times": ["a search for a fragment's layers with the learned potential PET-MAD (87 atoms): 1,416 s on 16 vCPUs (AMD EPYC).", "anneals by molecular dynamics, and relaxations with a learned potential, and not DFT, 10 runs (65 to 87 atoms): 75 to 203 s each on one shared H100.", "relaxations with a learned potential, and not DFT, 10 runs (65 to 87 atoms): 1 to 2 s each on one shared H100.", "rev-vdW-DF2 relaxation of a slab in our DFT code, 43 runs (64 to 87 atoms): 20 to 165 s each on 16 vCPUs (AMD EPYC, Intel Xeon).", "rev-vdW-DF2 single point on a slab in our DFT code, with a search for lower electronic states, 12 runs (64 to 87 atoms): 15 to 617 s each on 16 vCPUs (AMD EPYC, Intel Xeon).", "r²SCAN+rVV10 single point on a slab in our DFT code, with a search for lower electronic states, 11 runs (64 to 87 atoms): 72 to 461 s each on 16 vCPUs (AMD EPYC, Intel Xeon).", "optB88-vdW single point on a slab in our DFT code, with a search for lower electronic states, 11 runs (64 to 87 atoms): 26 to 168 s each on 16 vCPUs (AMD EPYC, Intel Xeon).", "RPBE single point on a slab in our DFT code, with a search for lower electronic states, 11 runs (64 to 87 atoms): 22 to 59 s each on 16 vCPUs (AMD EPYC, Intel Xeon).", "rev-vdW-DF2 force constants of an adsorbate by finite differences in our DFT code, 10 runs (65 to 87 atoms): 50 to 206 s each on 16 vCPUs (AMD EPYC, Intel Xeon)."]}